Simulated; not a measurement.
{"fragment": "acac", "formula": "C5H7O2", "covered_by": "O*, 15 in the cell, or 8.2 a nm²", "abbreviations": {"acac": "acetylacetonate, C5H7O2"}, "face": "θ-CuAl₂(001)", "about": "Part of a network of reactions for the thermal atomic layer deposition of CuAl2 on itself. The slab was cut from the crystal at rev-vdW-DF2's lattice (a = 6.044, c = 4.870 Å), and is 7.1 Å thick, with its lowest 55% of atoms held and Al outermost. In rev-vdW-DF2 it had the lowest surface energy of 29 endings of 9 low-index faces that aren't polar, each in its smallest cell, at chemical potentials midway between those of the film's equilibria with its two neighbouring solids. In rev-vdW-DF2's tests of this slab with Cl, CO and an adatom, a finer k-mesh than the energies' moved an energy of adsorption by up to 0.07 eV (5.8%), a wider cell (where the site was the same) by 0.02 eV (1.8%), and more held layers by 0.10 eV (8.0%), where the percentages are of those energies' mean size. The film is taken to be this form of the crystal, though it may grow in another, or be amorphous.", "method": "Plane-wave PAW DFT in our DFT code. rev-vdW-DF2 made the structures and vibrations, from starts that learned potentials proposed, and r²SCAN+rVV10, optB88-vdW and RPBE are single points on those structures. optB88-vdW is close kin to rev-vdW-DF2, so their agreement shows little. RPBE has no dispersion, so it binds large fragments too weakly, to the slab and to each other. A star marks what is adsorbed. Energies are electronic, with no zero-point energy unless they say so. PET-MAD ran with D3 dispersion. The slab is Al80Cu30, with its lowest 60 atoms held, in a cell of 1.83 nm² by 25 Å, with a dipole correction. Its k-mesh is 2×2 shifted for structures and 3×3 for energies, which are extrapolated from a Gaussian smearing of 0.2 eV. Each energy had a search for lower electronic states. rev-vdW-DF2's also tested for a magnet, and the other methods have spin only where it found one. In a bond or a structure the slab's atoms are marked (s) and the layer's (l), and z is from the slab's highest atom under the layer alone. Atoms count as bonded within 1.22 times the sum of their covalent radii plus 0.1 Å, and hollows of different stacking aren't told apart. Wavenumbers are with the slab held still, so by the reduced mass the stretch of a bond to one of its atoms is too low, by up to about half where that atom is much the lighter. The layer is held still too, so the stretch of a heavy atom's bond to one of its light atoms can be several times too low. The layer's copies are spectators, and whatever the equation names is added to them. Every structure has that same count, which stay whole on the slab but are arranged anew, and its energy is taken against the layer alone, as its own search arranged it, which needn't be the lowest way. What is added can squeeze the spectators into the rest of a small cell, which can cost more than on a wide face at this coverage. Only a metal atom that is added, bare or in a complex, may bond to spectators, and not if one of its ligands is their like. Any other bond to one counts as another species, and so as another step. Whether such a layer would form, or last at a process's temperature, isn't tested here.", "the_layer_alone_in_rev-vdW-DF2": {"copies_by_their_bonds": {"O to 3 Al": 13, "O to 2 Al and 1 Cu": 1, "O to 2 Al": 1}, "it_rebuilds_the_face": "It moves atoms of the slab by up to about 1.1 Å."}, "known_errors": ["Against 9 binding energies of H, O and small molecules on Ru, Rh and Ir, derived from measurements, the mean absolute error was 0.33 eV (29% of the mean size) in rev-vdW-DF2, 0.49 (43%) in r²SCAN+rVV10, 0.33 (29%) in optB88-vdW and 0.29 (25%) in RPBE. In rev-vdW-DF2, all of them were too strong. RPBE's error is mostly that of NH₃ and two alkanes, which it binds too weakly or not at all. In rev-vdW-DF2, 7 differences between them of over 0.2 eV (0.61 on average) were 25% off, and 100% had the right sign. So rev-vdW-DF2 missed our pass mark (0.2 eV and 25%, with differences under 50% off and 85% right in sign). Trends between faces are barely tested. No measured case had a halogen, a precursor or a large ligand, or was on Mo or a compound.", "That check is of clean faces. Among spectators only two values were checked, water's binding among O on Ru and CO's barrier to burning among O on Rh (with 0.44 of a layer, against the measured 0.5), and the mean absolute error was 0.18 eV (20% of the mean size) in rev-vdW-DF2, 0.33 (37%) in r²SCAN+rVV10, 0.18 (21%) in optB88-vdW and 0.27 (30%) in RPBE. These are too few for a pass.", "A lower arrangement may exist. A fragment that is no step's reactant has seldom had such a start.", "Of 161 random states and tops on covered faces, a search twice as long from another seed found one lower by over 0.1 eV for 29 (18%), by 1.12 eV at most, and only a higher one for 25. It found one for 1 of the 2 that had none.", "In 14 random cases with no spin in the narrower cells, VASP's r²SCAN+rVV10 gave the saddles' heights over their two ends within 0.008 eV of this program's on average (1.0% of their mean size), and 0.04 eV at worst."], "search": "The learned potential PET-MAD relaxed 122 starts, and then 128 changes to the lowest. Some were set aside, as one of the slab's atoms left its site (11 starts); it broke up (2 starts). Another learned potential relaxed the lowest again. DFT relaxed 4 of the proposed structures.", "reaction": "5 CH4(g) + 2 H2O(g) → acac* + 8.5 H2(g)", "its_energy_eV": {"covered": {"rev-vdW-DF2": 1.67, "r²SCAN+rVV10": 1.9, "optB88-vdW": 1.24, "RPBE": 4.06, "range": "2.82 eV, 127% of their mean size (0.66 eV without RPBE)", "signs": "agree"}, "clean": {"rev-vdW-DF2": 2.55, "r²SCAN+rVV10": 3.07, "optB88-vdW": 2.19, "RPBE": 4.67}}, "rise_from_the_clean_face_eV": {"rev-vdW-DF2": -0.87, "r²SCAN+rVV10": -1.17, "optB88-vdW": -0.95, "RPBE": -0.61, "range": "0.56 eV, 62% of their mean size (0.30 eV without RPBE)", "signs": "agree"}, "in_rev-vdW-DF2": {"bonded": "O to 1 Al (×2); C to 1 Al (×2)", "bonded_on_the_clean_face": "C to 1 Al (×2); O to 2 Al; O to 1 Al", "bonds_to_the_slab_Å": {"O6–Al(s)": [1.77], "C7–Al(s)": [2.21], "C9–Al(s)": [2.1], "O14–Al(s)": [1.74]}, "own_bonds_Å": {"C1–C5": 1.5, "C5–O6": 1.32, "C5–C7": 1.39, "C7–C9": 1.52, "C9–C10": 1.54, "C9–O14": 1.41}, "bader_charge_e": -2.3, "bader_charges_e": {"C1": 0.01, "C5": 0.64, "O6": -1.36, "C7": -0.41, "C9": -0.0, "C10": 0.02, "O14": -1.35}, "work_function_eV": {"the_layer_alone": 4.53, "with_it": 4.36}, "to_the_nearest_spectators_Å": ["O14–O(l) 2.68", "O6–O(l) 2.94", "O6–O(l) 2.99"], "structure_Å": "C1 0.00 0.00 2.36; H2 -0.21 0.45 3.34; H3 0.53 -0.95 2.51; H4 -0.98 -0.19 1.89; C5 0.80 0.98 1.56; O6 0.19 2.09 1.19; C7 2.14 0.77 1.23; H8 2.62 -0.05 1.79; C9 3.10 1.89 0.86; C10 3.08 3.00 1.93; H11 3.84 3.76 1.71; H12 2.09 3.49 2.00; H13 3.32 2.56 2.92; O14 4.40 1.37 0.83; Al(s) -0.97 2.29 -0.13; Al(s) 1.80 -0.43 -0.59; Al(s) 2.76 2.88 -0.96; Al(s) 5.12 -0.03 0.07; O(l) 6.86 0.60 0.07; O(l) -1.89 3.89 0.15; O(l) -2.62 1.56 0.30"}, "notes": ["Some of the clean face's values are from a cell of another width."], "doubts": ["Some of these results are doubtful; see the notes after them."], "notes_on_the_results": {"doubts": ["acac*, with the layer, moves an atom of the slab by about 1.64 Å, so it doesn't simply lie on the face as that was cut.", "acac* on the clean face moves an atom of the slab by 0.8 Å, so it doesn't simply lie on the face as that was cut."]}, "run_times": ["a search for a fragment's layers with the learned potential PET-MAD (145 atoms): 3,817 s on 16 vCPUs (AMD EPYC).", "anneals by molecular dynamics, and relaxations with a learned potential, and not DFT (125 atoms): 107 s on one shared H100.", "relaxations with a learned potential, and not DFT, 2 runs (125 to 139 atoms): 2 s each on one shared H100.", "rev-vdW-DF2 relaxation of a slab in our DFT code, 9 runs (125 to 139 atoms): 128 to 567 s each on 16 vCPUs (AMD EPYC, Intel Xeon).", "rev-vdW-DF2 single point on a slab in our DFT code, with a search for lower electronic states, 6 runs (125 to 139 atoms): 46 to 579 s each on 16 vCPUs (AMD EPYC, Intel Xeon).", "a search for a fragment's poses with the learned potential PET-MAD (124 atoms): 944 s on 16 vCPUs (AMD EPYC).", "a search for a fragment's poses among spectators with the learned potential PET-MAD (139 atoms): 2,782 s on 16 vCPUs (Intel Xeon).", "r²SCAN+rVV10 single point on a slab in our DFT code, with a search for lower electronic states, 3 runs (125 to 139 atoms): 231 to 792 s each on 16 vCPUs (AMD EPYC, Intel Xeon).", "optB88-vdW single point on a slab in our DFT code, with a search for lower electronic states, 3 runs (125 to 139 atoms): 81 to 148 s each on 16 vCPUs (AMD EPYC, Intel Xeon).", "RPBE single point on a slab in our DFT code, with a search for lower electronic states, 3 runs (125 to 139 atoms): 97 to 161 s each on 16 vCPUs (Intel Xeon).", "rev-vdW-DF2 force constants of an adsorbate by finite differences in our DFT code, 3 runs (139 atoms): 606 to 1,382 s each on 16 vCPUs (AMD EPYC, Intel Xeon)."]}